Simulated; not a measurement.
{"formula": "CaGeWO6", "space_group": "P-31c", "property": "relaxed structure and formation energy", "method": {"name": "r²SCAN", "program": "dft", "known_error": "On oxides and halides in our tests, it missed measured formation enthalpies by 0.07 eV per atom and volumes by 1% on average. Its competing phases and elements may have used any of our builds. Put on one zero, their energies agreed within 0.13 meV per atom in nine of ten, but about one magnetic run in fifty ended in another state."}, "notes": ["A learned potential took the relaxation's first steps, and DFT finished it. No distortion of lower symmetry was looked for, except any that an order of spins or orbitals brings, so the crystal may be unstable against one.", "The values with spin–orbit coupling rest on a further run, with no atom moved. All the others leave it out.", "The hull is built from a list of measured and predicted phases of these elements, in the same method. Most of those were relaxed by a learned potential and then loosely by DFT, which in a few left the potential's cell as it was.", "In our tests the cohesive energies of 22 transition metals missed by 0.4 eV per atom on average, and a compound carries its elements' errors in proportion.", "Our list of phases has no other structure of this formula, so none was compared.", "In a wide-gap oxide of Ti, V, Nb, Ta, Mo or W, the gap in r²SCAN is typically 0 to 15% below the measured edge of absorption, by our tests."], "structure": {"cell": {"a": 5.062, "c": 10.021}, "sites": [["Ca", "2b", 0, 0, 0], ["Ge", "2c", "1/3", "2/3", 0.25], ["W", "2d", "2/3", "1/3", 0.25], ["O", "12i", 0.004, 0.3786, 0.1448]], "relaxed_in": "r²SCAN", "before_relaxation": {"source": "a calculated one from the Alexandria database", "space_group": "P-31c", "cell": {"a": 5.142, "c": 10.166}, "sites": [["Ca", "2b", 0, 0, 0], ["Ge", "2c", "1/3", "2/3", 0.25], ["W", "2d", "2/3", "1/3", 0.25], ["O", "12i", 0.0045, 0.3769, 0.1446]]}}, "values": {"formation_energy_eV_per_atom": -2.431, "energy_above_hull_meV_per_atom": 92, "cohesive_energy_eV_per_atom": 5.87, "band_gap_eV": 3.1, "gap_is_direct": false, "least_direct_gap_eV": 3.14, "density_g_per_cm3": 5.86, "volume_Å3_per_atom": 12.35, "magnetic_order": "none", "formation_energy_with_spin_orbit_eV_per_atom": -2.425, "band_gap_with_spin_orbit_eV": 3.08, "least_direct_gap_with_spin_orbit_eV": 3.08, "dimensions_of_bonding": 3, "is_polar": false, "nearest_neighbours_Å": {"Ge–O": 1.89, "W–O": 1.92, "Ca–O": 2.4}, "neighbours": {"Ca": "6 O at 2.40 Å [CaO₆ octahedron]", "Ge": "6 O at 1.89 Å [GeO₆ octahedron, angles 81 to 96°]", "W": "6 O at 1.92 Å [WO₆ octahedron, angles 79 to 96°]", "O": "1 Ge at 1.89 Å, 1 W at 1.92 Å (Ge–O–W 100°) and 1 Ca at 2.40 Å"}, "shortest_distances_of_other_pairs_Å": {"Ge–W": 2.92, "Ca–Ge": 3.85, "Ca–W": 3.85}, "lowest_mixture_of_other_formulas": [{"formula": "CaWO4", "space_group": "I4_1/a", "share_of_atoms": 0.667, "formation_energy_eV_per_atom": -2.876, "structure_is_from": "the Materials Project"}, {"formula": "GeO2", "space_group": "P4_2/mnm", "share_of_atoms": 0.333, "formation_energy_eV_per_atom": -1.818, "structure_is_from": "the Materials Project"}], "energy_above_that_mixture_meV_per_atom": 92}, "notes_on_the_results": {"notes": ["Through its 6 O, Ca shares corners with 6 Ge and 6 W. Through its 6 O, Ge shares edges with 3 W, and corners with 6 Ca. Through its 6 O, W shares edges with 3 Ge, and corners with 6 Ca.", "The formation energy is relative to fcc Ca, diamond Ge, bcc W and O₂ molecules.", "No moments survive from a start with parallel spins.", "The band gap is indirect, from a point near k = (0.33, 0, 0) to Γ. The least direct gap lies at Γ. Here k is in the reciprocal axes of the conventional cell."]}, "run_times": {"relaxation_and_ground_state": ["The learned potential PET-MAD, first guess at the structure, which DFT may not use (18 atoms): 25 s on 4 vCPUs (AMD EPYC).", "r²SCAN single point, 3 runs (18 atoms): from 8 s (32 k-points) to 15 s (256 k-points) on 4 vCPUs (AMD EPYC), summing to 34 s.", "r²SCAN relaxation (18 atoms, 48 k-points, 4 steps): 8 s on 4 vCPUs (AMD EPYC).", "r²SCAN single point with band energies, 2 runs (18 atoms, 48 k-points): 10 s (bands at 27 k-points) and 14 s (bands at 35 k-points) on 4 vCPUs (AMD EPYC).", "r²SCAN+SOC single point with band energies (18 atoms, 32 k-points, bands at 9 k-points): 10 s on 16 vCPUs (AMD EPYC).", "Together these used 8.7 vCPU-minutes."]}}